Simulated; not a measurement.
{"formula": "RbNbOBr2Cl2", "space_group": "C2", "property": "spin–orbit splittings at the band edges", "method": {"name": "r²SCAN with spin–orbit coupling", "program": "dft", "known_error": "In our tests on 11 semiconductors with no atom heavier than tellurium, r²SCAN's split-off energies were typically 5% under the measured ones (in Carrier and Wei, arXiv:cond-mat/0403409), while its gaps are usually too narrow, and its spin splittings have had only one test against measurement (Sakano et al., arXiv:1205.3005)."}, "notes": ["The bands, and so the gap, were made self-consistent with spin–orbit coupling, with no atom moved.", "Coordinates of k are in the reciprocal axes of the conventional cell.", "The remaining notes are on the crystal's structure and ground state.", "The gap of a halide in r²SCAN+rVV10 is typically 25 to 35% too narrow, by our tests."], "caution": "The crystal's structure or ground state is in some doubt; see the notes after the results.", "values": {"r²SCAN_gap_without_the_coupling_eV": 2.27, "r²SCAN_gap_with_the_coupling_eV": 2.19, "valence_top_at": "near k = (0.75, 0, −0.5)", "conduction_bottom_at": "zone-boundary point k = (1, 0, 0)", "valence_spin_splitting_meV": 100, "valence_spin_splitting_coefficient_α_eV_Å": 0.62, "conduction_spin_splitting_meV": 0, "conduction_spin_splitting_coefficient_α_eV_Å": "under 0.05"}, "structure": {"cell": {"a": 12.51, "b": 4.024, "c": 7.73, "beta": 109.05}, "sites": [["Rb", "2a", 0, 0, 0], ["Nb", "2b", 0, 0.4329, 0.5], ["O", "2b", 0, 0.9969, 0.5], ["Br", "4c", 0.1583, 0.5062, 0.8062], ["Cl", "4c", 0.1351, 0.5052, 0.3449]], "relaxed_in": "r²SCAN+rVV10", "starting_structure": "a calculated one from the Open Quantum Materials Database"}, "ground_state": {"method": "r²SCAN+rVV10", "program": "dft", "energy_above_hull_meV_per_atom": 3, "magnetic_order": "none"}, "notes_on_the_results": {"notes": ["Without the coupling, the valence edge at the zone-boundary point k = (1, 0, −0.5) has three levels within 435 meV. With it, the second pair of levels there lies 304 meV lower than the first, and the third 536 meV lower. The closest fit to one threefold level has a split-off energy of 258 meV. That doesn't count as a value, since levels so far apart may be unrelated, and fit by chance.", "Without the coupling, the conduction edge isn't a threefold level that lies clear of the other bands, so it gets no split-off energy.", "Spins at the valence edge: the band's two branches lie 103 meV apart. The edge lies 0.133 Å⁻¹ from the zone-boundary point k = (1, 0, −0.5), where time reversal makes them meet, and 34 meV higher than the band there. Near that point they part by 2αk, with a linear coefficient α of 0.62 eV Å roughly along [2 0 3] and next to nothing across it. The spins keep mostly to one axis, roughly along [1 0 −1]. Their component along it makes up 100% of their squared length, with each direction of k weighted by its splitting squared. Rashba's pattern makes up 54% of the spins' squared length, with the same weights.", "Spins at the conduction edge: the band's two branches lie within 1 meV of each other. Near the zone-boundary point k = (1, 0, 0) they have no splitting that is linear in k, or one with a coefficient under 0.05 eV Å. The fit gives about 0.034, which is too small to be resolved here.", "The remaining notes are on the crystal's structure and ground state.", "The crystal's strongest bonds, judged by their lengths, formed layers before its relaxation, and now form a three-dimensional network."]}, "run_times": {"this_property": ["r²SCAN single point, 2 runs (7 atoms): 6 s (60 k-points) and 11 s (225 k-points) on 4 vCPUs (AMD EPYC).", "r²SCAN single point with band energies, 4 runs (7 atoms, 60 k-points): from 5 s (bands at 10 k-points) to 15 s (bands at 88 k-points) on 4 vCPUs (AMD EPYC), summing to 37 s.", "r²SCAN+SOC single point with band energies (7 atoms, 60 k-points, with a search for the band edges over many further k-points): 19 s on 16 vCPUs (AMD EPYC).", "Together these used 8.7 vCPU-minutes."]}}